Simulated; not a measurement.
{"formula": "BaPd2S4", "space_group": "P2_1/m", "property": "infrared spectrum", "method": {"name": "r²SCAN, from the harmonic vibrations at Γ and the Born charges", "program": "dft", "known_error": "In our tests of r²SCAN on 200 measured infrared and Raman lines of 41 crystals, half of the frequencies were within 1.6% and nine in ten within 7%, soft ones worst, but no intensity was compared with a measurement."}, "notes": ["By symmetry, the optical modes are 11Ag + 7Bg, seen in Raman spectra alone; and 9Au + 12Bu, seen in infrared spectra alone.", "The lines are at their harmonic, transverse frequencies. Stability away from Γ wasn't calculated. Intensities are areas, averaged over directions and for a mole of the formula as it's written. A relative one has the largest as 100, and is null where symmetry forbids the line. Brackets give the direction of the field that is absorbed. Only the main shares of the kinetic energy are given. A line with no motion named may still stretch bonds."], "values": {"infrared_active_lines": 21, "strongest_line_cm-1": 469, "its_intensity_km_per_mol": 171, "total_intensity_km_per_mol": 849, "highest_polar_longitudinal_frequency_cm-1": 476, "lines": [{"frequency_cm-1": 58, "symmetry": "Au (∥ b)", "relative_intensity": 22, "raman_active": false, "kinetic_energy": "Ba 65%, Pd 26%"}, {"frequency_cm-1": 66, "symmetry": "Bu (⊥ b)", "relative_intensity": 33, "raman_active": false, "kinetic_energy": "Ba 65%, Pd 24%"}, {"frequency_cm-1": 69, "symmetry": "Ag", "relative_intensity": null, "raman_active": true, "kinetic_energy": "Ba 98%"}, {"frequency_cm-1": 72, "symmetry": "Bg", "relative_intensity": null, "raman_active": true, "kinetic_energy": "Ba 99%"}, {"frequency_cm-1": 80, "symmetry": "Ag", "relative_intensity": null, "raman_active": true, "kinetic_energy": "Ba 87%"}, {"frequency_cm-1": 90, "symmetry": "Bu (⊥ b)", "relative_intensity": 28, "raman_active": false, "kinetic_energy": "Pd 64%, Ba 22%"}, {"frequency_cm-1": 96, "symmetry": "Au (∥ b)", "relative_intensity": 23, "raman_active": false, "kinetic_energy": "S 53%, Pd 44%"}, {"frequency_cm-1": 100, "symmetry": "Bu (⊥ b)", "relative_intensity": 32, "raman_active": false, "kinetic_energy": "Pd 46%, Ba 46%"}, {"frequency_cm-1": 104, "symmetry": "Au (∥ b)", "relative_intensity": 2, "raman_active": false, "kinetic_energy": "Pd 86%"}, {"frequency_cm-1": 105, "symmetry": "Ag", "relative_intensity": null, "raman_active": true, "kinetic_energy": "Pd 84%"}, {"frequency_cm-1": 115, "symmetry": "Au (∥ b)", "relative_intensity": 0, "raman_active": false, "kinetic_energy": "Pd 74%, S 26%"}, {"frequency_cm-1": 132, "symmetry": "Bu (⊥ b)", "relative_intensity": 1, "raman_active": false, "kinetic_energy": "Pd 76%, S 22%"}, {"frequency_cm-1": 135, "symmetry": "Ag", "relative_intensity": null, "raman_active": true, "kinetic_energy": "S 76%, Pd 18%"}, {"frequency_cm-1": 141, "symmetry": "Bg", "relative_intensity": null, "raman_active": true, "kinetic_energy": "S 99%"}, {"frequency_cm-1": 142, "symmetry": "Bu (⊥ b)", "relative_intensity": 44, "raman_active": false, "kinetic_energy": "S 76%, Pd 16%"}, {"frequency_cm-1": 151, "symmetry": "Ag", "relative_intensity": null, "raman_active": true, "kinetic_energy": "Pd 70%, S 29%"}, {"frequency_cm-1": 156, "symmetry": "Au (∥ b)", "relative_intensity": 31, "raman_active": false, "kinetic_energy": "S 68%, Pd 31%"}, {"frequency_cm-1": 168, "symmetry": "Bu (⊥ b)", "relative_intensity": 7, "raman_active": false, "kinetic_energy": "Pd 80%, S 20%"}, {"frequency_cm-1": 173, "symmetry": "Ag", "relative_intensity": null, "raman_active": true, "kinetic_energy": "S 96%"}, {"frequency_cm-1": 189, "symmetry": "Bg", "relative_intensity": null, "raman_active": true, "kinetic_energy": "Pd 65%, S 34%"}, {"frequency_cm-1": 214, "symmetry": "Bu (⊥ b)", "relative_intensity": 12, "raman_active": false, "kinetic_energy": "S 67%, Pd 33%"}, {"frequency_cm-1": 256, "symmetry": "Ag", "relative_intensity": null, "raman_active": true, "kinetic_energy": "S 99%"}, {"frequency_cm-1": 258, "symmetry": "Au (∥ b)", "relative_intensity": 12, "raman_active": false, "kinetic_energy": "S 80%, Pd 20%"}, {"frequency_cm-1": 268, "symmetry": "Bg", "relative_intensity": null, "raman_active": true, "kinetic_energy": "S 83%, Pd 17%"}, {"frequency_cm-1": 287, "symmetry": "Ag", "relative_intensity": null, "raman_active": true, "kinetic_energy": "S 99%"}, {"frequency_cm-1": 288, "symmetry": "Bg", "relative_intensity": null, "raman_active": true, "kinetic_energy": "S 96%"}, {"frequency_cm-1": 291, "symmetry": "Bu (⊥ b)", "relative_intensity": 22, "raman_active": false, "kinetic_energy": "S 74%, Pd 26%"}, {"frequency_cm-1": 298, "symmetry": "Bg", "relative_intensity": null, "raman_active": true, "kinetic_energy": "S 94%"}, {"frequency_cm-1": 310, "symmetry": "Au (∥ b)", "relative_intensity": 2, "raman_active": false, "kinetic_energy": "S 78%, Pd 22%"}, {"frequency_cm-1": 312, "symmetry": "Bu (⊥ b)", "relative_intensity": 39, "raman_active": false, "kinetic_energy": "S 84%, Pd 15%"}, {"frequency_cm-1": 325, "symmetry": "Ag", "relative_intensity": null, "raman_active": true, "kinetic_energy": "S 84%, Pd 16%"}, {"frequency_cm-1": 327, "symmetry": "Au (∥ b)", "relative_intensity": 22, "raman_active": false, "kinetic_energy": "S 74%, Pd 26%"}, {"frequency_cm-1": 348, "symmetry": "Bg", "relative_intensity": null, "raman_active": true, "kinetic_energy": "S 91%"}, {"frequency_cm-1": 351, "symmetry": "Bu (⊥ b)", "relative_intensity": 18, "raman_active": false, "kinetic_energy": "S 93%"}, {"frequency_cm-1": 355, "symmetry": "Au (∥ b)", "relative_intensity": 32, "raman_active": false, "kinetic_energy": "S 74%, Pd 26%"}, {"frequency_cm-1": 360, "symmetry": "Bu (⊥ b)", "relative_intensity": 17, "raman_active": false, "kinetic_energy": "S 78%, Pd 22%"}, {"frequency_cm-1": 360, "symmetry": "Ag", "relative_intensity": null, "raman_active": true, "kinetic_energy": "S 96%"}, {"frequency_cm-1": 468, "symmetry": "Ag", "relative_intensity": null, "raman_active": true, "kinetic_energy": "S 100%", "motion": "stretches S–S"}, {"frequency_cm-1": 469, "symmetry": "Bu (⊥ b)", "relative_intensity": 100, "raman_active": false, "kinetic_energy": "S 99%", "motion": "stretches S–S"}]}, "structure": {"cell": {"a": 6.753, "b": 6.82, "c": 7.269, "beta": 110.05}, "sites": [["Ba", "2e", 0.285, 0.25, 0.4945], ["Pd", "2a", 0, 0, 0], ["Pd", "2e", 0.517, 0.25, 0.0109], ["S", "2e", 0.0263, 0.25, 0.7876], ["S", "2e", 0.7964, 0.25, 0.5094], ["S", "4f", 0.3675, 0.0046, 0.1443]], "relaxed_in": "r²SCAN", "starting_structure": "a calculated one from the Materials Project"}, "ground_state": {"method": "r²SCAN", "program": "dft", "energy_above_hull_meV_per_atom": 0, "magnetic_order": "none"}, "notes_on_the_results": {"notes": ["The Born charges, as means over directions and each element's atoms, are 3.01 for Ba, 0.14 for Pd and −0.82 for S.", "The remaining notes are on the crystal's structure and ground state.", "At its size, the gap in r²SCAN is typically 20 to 40% too narrow, by our tests, and can be under half the real one."]}, "run_times": {"this_property": ["r²SCAN DFPT Γ-point phonons, permittivity and Born charges with their ground state (14 atoms, 72 k-points, further k-points of its own for the field's response): 58 s on 16 vCPUs (AMD EPYC)."]}}